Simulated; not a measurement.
{"formula": "KYHgSe3", "space_group": "Cmcm", "property": "spin–orbit splittings at the band edges", "method": {"name": "r²SCAN with spin–orbit coupling", "program": "dft", "known_error": "In our tests on 11 semiconductors with no atom heavier than tellurium, r²SCAN's split-off energies were typically 5% under the measured ones (in Carrier and Wei, arXiv:cond-mat/0403409), while its gaps are usually too narrow, and its spin splittings have had only one test against measurement (Sakano et al., arXiv:1205.3005)."}, "notes": ["The bands, and so the gap, were made self-consistent with spin–orbit coupling, with no atom moved.", "The crystal has an inversion, which with time reversal keeps every level twofold, so no band's spins are split.", "The remaining notes are on the crystal's structure and ground state.", "The gap in r²SCAN+rVV10 is typically 20 to 30% too narrow, by our tests.", "With spin–orbit coupling a gap in r²SCAN+rVV10 is usually too narrow, so it needn't be nearer the real one than the gap without."], "caution": "Some of these results are doubtful; see the notes after them.", "structure": {"cell": {"a": 4.201, "b": 14.551, "c": 11.001}, "sites": [["K", "4c", 0, 0.2518, 0.25], ["Y", "4a", 0, 0, 0], ["Hg", "4c", 0, 0.5457, 0.25], ["Se", "4c", 0, 0.9272, 0.25], ["Se", "8f", 0, 0.367, 0.5449]], "relaxed_in": "r²SCAN+rVV10", "starting_structure": "a calculated one from the Open Quantum Materials Database"}, "values": {"r²SCAN_gap_without_the_coupling_eV": 1.74, "r²SCAN_gap_with_the_coupling_eV": 1.64, "valence_top_at": "Γ", "conduction_bottom_at": "Γ", "valence_spin_splitting_meV": 0, "valence_spin_splitting_coefficient_α_eV_Å": 0, "conduction_spin_splitting_meV": 0, "conduction_spin_splitting_coefficient_α_eV_Å": 0}, "ground_state": {"method": "r²SCAN+rVV10", "program": "dft", "energy_above_hull_meV_per_atom": 41, "magnetic_order": "none"}, "notes_on_the_results": {"notes": ["Without the coupling, the valence edge at Γ has three levels within 194 meV. With it, the second pair of levels there lies 145 meV lower than the first, and the third 411 meV lower. The closest fit to one threefold level has a split-off energy of 309 meV. That doesn't count as a value, since without the coupling another level lies only 210 meV beyond them, and may be among those pairs.", "Without the coupling, the conduction edge isn't a threefold level that lies clear of the other bands, so it gets no split-off energy."]}, "run_times": {"this_property": ["r²SCAN single point, 2 runs (12 atoms): 5 s (24 k-points) and 12 s (108 k-points) on 4 vCPUs (AMD EPYC).", "r²SCAN single point with band energies, 2 runs (12 atoms, 24 k-points): 6 s (bands at 4 k-points) and 13 s (bands at 52 k-points) on 4 vCPUs (AMD EPYC).", "r²SCAN+SOC single point with band energies (12 atoms, 24 k-points, with a search for the band edges over many further k-points): 10 s on 16 vCPUs (AMD EPYC).", "Together these used 5.1 vCPU-minutes."]}}